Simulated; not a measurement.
{"formula": "Li2PbTiO4", "space_group": "Pmn2_1", "property": "refractive index and optical absorption", "method": {"name": "r²SCAN by independent particles, moved to HSE06's gap, without excitons, local fields, phonons or spin–orbit coupling", "program": "dft", "known_error": "In our tests on 54 crystals with direct gaps over 1.2 eV, it missed the refractive index measured below the gap by 3% on average, while Abbe numbers were about a quarter too high, and absorption near the edge was often only half the measured."}, "notes": ["The onsets share the error of HSE06's gap. In our tests on 35 oxides of early transition metals to which it gave over 4 eV, HSE06's gap was always wider than the measured one, mostly an edge of absorption, by 1.0 eV on average.", "Coordinates of k are in the reciprocal axes of the conventional cell.", "The remaining notes are on the crystal's structure and ground state.", "In a wide-gap oxide of Ti, V, Nb, Ta, Mo or W, the gap in r²SCAN is typically 0 to 15% below the measured edge of absorption, by our tests.", "With spin–orbit coupling a gap in r²SCAN is usually too narrow, so it needn't be nearer the real one than the gap without."], "caution": "Some of these results are doubtful; see the notes after them.", "values": {"refractive_index_at_long_wavelengths": 2.07, "electronic_permittivity": 4.27, "refractive_index_at_589_nm": 2.13, "refractive_index_at_589_nm_by_polarisation": {"along a": 2.16, "along b": 2.12, "along c": 2.12}, "birefringence_at_long_wavelengths": 0.03, "birefringence_at_589_nm": 0.034, "abbe_number": 23, "onset_of_direct_absorption_at_1_per_μm_eV": 4.64, "onset_above_band_gap_eV": 0.16, "onset_of_direct_absorption_at_10_per_μm_eV": 4.7, "direct_absorption_at_589_nm_per_μm": 0, "efficiency_of_an_ideal_solar_cell_0.5_μm_thick_by_direct_absorption_percent": 0.0}, "structure": {"cell": {"a": 7.569, "b": 5.123, "c": 5.365}, "sites": [["Li", "4b", 0.2452, 0.1805, 0], ["Pb", "2a", 0, 0.2538, 0.4603], ["Ti", "2a", 0, 0.7112, 0.0085], ["O", "2a", 0, 0.3523, 0.033], ["O", "2a", 0, 0.8089, 0.3369], ["O", "4b", 0.1956, 0.8335, 0.8527]], "relaxed_in": "r²SCAN", "starting_structure": "a calculated one from the Alexandria database"}, "ground_state": {"method": "r²SCAN", "program": "dft", "energy_above_hull_meV_per_atom": 79, "magnetic_order": "none"}, "notes_on_the_results": {"notes": ["Every transition is moved up by 0.67 eV, which makes the least direct gap 4.64 eV, as in HSE06. The band gap in HSE06 is 4.47 eV, and without phonons nothing is absorbed between the two.", "The transition across r²SCAN's least direct gap, at the zone-boundary point k = (0.5, 0, 0.5), is allowed: its Kane energy 2|p|²/m is 2.34 eV, as a mean over polarisations (1.6 along a, 0.01 along b and 5.4 along c). Several states lie at each end, and the Kane energy is summed over those at one end.", "Up to 12 eV, the mean ε₂, smoothed by 0.1 eV, has peaks of 4.6 at 5.3 eV and 7.5 at 7.8 eV.", "Spin–orbit coupling, which is left out, narrows the least direct gap by 0.41 eV, and may move the onsets by as much."]}, "run_times": {"this_property": ["HSE06 single point with band energies (16 atoms, 24 k-points, bands at 6 k-points): 30 s on 16 vCPUs (Intel Xeon).", "r²SCAN single point with independent-particle optics (16 atoms, 90 k-points, 45-point k-mesh for the optics, 113 bands, k·p interpolation between the k-points): 92 s on 4 vCPUs (Intel Xeon).", "r²SCAN single point with independent-particle optics (16 atoms, 90 k-points, 1 k-point for the optics, 38 empty bands): 36 s on 4 vCPUs (Intel Xeon).", "Together these used 17 vCPU-minutes."]}}